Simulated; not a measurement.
{"material": "amorphous SiO₂/largely crystalline HfO₂ with an oxide layer of 75% Ti and 25% Ga", "family": "dipole layers between amorphous silica and largely crystalline hafnia", "design": {"dopant": "Ga", "codopant": "Ti", "share": 75}, "added_cations_1e14_per_cm2": {"Ga": 1.81, "Ti": 5.44}, "method": "Learned potentials made this structure. NEP89 quenched the two films, and PET-MAD relaxed them, and then, with every mass set to 25 u, melted the middle of the stack at 5000 K, held it at 3200 K for 4.5 ps, cooled it to 1400 K in 9 ps and then to 100 K, and relaxed it. r²SCAN at 500 eV (PAW, Γ point, dipole correction) then relaxed it for up to 12 steps, towards 0.12 eV/Å. Atoms tagged 0 stayed where the potentials put them, and those tagged 2 moved as one body. The undoped stacks' and crystalline oxides' values were calculated beforehand in the DFT code, with the same PAW files. A threshold shift is the vacuum step of a blank, which is the same stack with a layer of HfO₂, less this stack's.", "check_against_measurements": "This method missed its check: for six elements, differences between mean shifts were 0.32 V off, where 0.25 was allowed and predicting no change gives 0.44. That supports a large change's direction, and not its size. The other quantities are unchecked. No measured shift was compared for Ga. Measured with Ti alone, in other stacks: about +0.25 V for 1 nm of its oxide (Maeng et al., Applied Physics Letters 96, 082905, 2010).", "limits": "There is no silicon channel, gate metal or fixed charge, and the layer was put at the interface by hand. The potentials have no explicit long-range electrostatics. PET-MAD's energies favour large dipoles more than r²SCAN's do, so it probably exaggerates differences between layers. The slab's free faces can set its gap. The melt's height is fixed by an assumed volume for each oxide, which the added thickness mostly repeats.", "note": "This is one small glass. Its step scatters from glass to glass by 0.6 to 1.2 V, depending on the layer, so only the mean of many is a prediction. A state's shares are as the DFT code divides it among the atoms, and another division would give other shares.", "zero_of_the_shifts": "The blank only adds HfO₂ to HfO₂, which should shift nothing, yet its vacuum step lies 0.26 ± 0.05 V from that of the stack with no layer, for an unknown cause. So the zero of these shifts is unsure by about that much, and those from the blank were mostly more negative than the measured ones.", "threshold_shift_of_all_cells_V": {"mean": 0.003, "standard_error": 0.065, "cells": 126, "mean_from_the_stack_with_no_layer": 0.259}, "r2SCAN": {"vacuum_step_hafnia_less_silica_eV": -1.38, "slab_gap_eV": 2.935, "highest_filled_state_shares": {"O": 0.95, "Si": 0.0, "Hf": 0.04, "Ti": 0.01, "Ga": 0.0}, "lowest_empty_state_shares": {"O": 0.22, "Si": 0.0, "Hf": 0.02, "Ti": 0.75, "Ga": 0.0}, "threshold_shift_V": -0.316, "largest_force_left_eV_per_angstrom": 0.095, "dopants": {"Ga": {"effective_coordination_number": 3.86, "oxygen_bond_angstrom": 1.846, "share_of_its_oxygens_on_Si": 0.43, "share_of_its_oxygens_on_Hf": 0.43}, "Ti": {"effective_coordination_number": 4.66, "oxygen_bond_angstrom": 1.894, "share_of_its_oxygens_on_Si": 0.3, "share_of_its_oxygens_on_Hf": 0.65}}, "Si_O_Si_bridges": 42, "oxygens_on_one_Si": 12, "O_O_bonds": 0}, "structure_from_the_learned_potentials": {"cell_angstrom": [10.5, 10.5, 29.0], "elements": "O O O O O Si Si O O O O O O O Si O O Si O O O Si Si Si Si O O Si O O O Si O Si O O O O O O O Si O O O Si O Si O O Si Si O O Si O Si O O Si Si O O O Si O Si O O Si O Si O O O O Hf Hf O Hf Hf O O O O O O O O Hf O O Hf Hf O Hf O Hf Hf O O O Hf O Hf Hf O Hf O Hf O O O O Hf O Hf Hf O Hf O Hf O Hf O O O O O O O O O O O O O O O Hf Hf Hf O O O O Ti O O O Ti O Ti O O O O Ti Ti O O Ga O Ga O Ti O", "tags": "00010000110000011110000101110100111110010010011010111110110100111001111021121221221111122221212221111121122211212212122211121112221211222121211211111111111111111111111", "positions_angstrom": [[8.595, 2.858, 5.315], [7.49, 2.323, 7.625], [4.572, 2.184, 7.91], [6.984, 7.501, 13.873], [8.938, 7.068, 8.566], [7.246, 3.088, 6.216], [4.482, 1.883, 6.32], [7.182, 4.684, 6.499], [9.257, 6.612, 15.368], [4.425, 0.235, 9.769], [0.291, 10.341, 7.98], [3.583, 8.041, 5.863], [9.866, 8.601, 6.273], [5.073, 6.066, 6.427], [10.054, 2.414, 5.917], [7.087, 5.942, 16.144], [2.983, 5.605, 10.341], [4.584, 1.828, 9.499], [4.934, 2.923, 12.34], [5.875, 2.416, 5.636], [7.478, 7.368, 6.465], [3.532, 6.531, 6.467], [8.811, 2.454, 8.547], [6.713, 8.43, 12.538], [6.568, 6.095, 7.002], [8.904, 4.036, 9.112], [1.946, 10.046, 10.418], [2.388, 1.263, 14.424], [2.935, 6.519, 7.988], [3.35, 2.541, 10.378], [10.207, 0.818, 5.579], [3.209, 9.513, 6.451], [2.703, 1.532, 12.848], [0.756, 9.196, 11.16], [1.291, 7.656, 11.193], [3.448, 0.03, 14.95], [9.014, 1.174, 9.504], [2.65, 5.409, 5.653], [6.499, 6.269, 8.623], [6.002, 2.368, 10.087], [4.184, 0.282, 6.075], [2.167, 3.931, 6.194], [0.644, 5.587, 9.253], [8.343, 9.506, 8.092], [10.048, 2.59, 7.527], [6.962, 6.173, 10.279], [6.255, 4.837, 10.924], [9.527, 10.202, 8.989], [8.562, 5.956, 10.607], [0.786, 3.398, 5.491], [3.437, 5.325, 13.459], [2.802, 7.05, 11.143], [9.929, 9.296, 10.241], [3.72, 8.168, 10.394], [3.37, 2.769, 12.011], [2.064, 4.099, 7.829], [3.31, 9.566, 9.65], [3.176, 6.715, 12.673], [1.741, 9.798, 5.855], [9.512, 5.61, 9.312], [8.673, 8.107, 7.297], [3.147, 9.31, 8.053], [2.694, 4.122, 12.618], [8.022, 9.488, 12.613], [7.36, 2.332, 13.958], [3.262, 2.797, 5.79], [2.335, 5.307, 8.9], [6.578, 7.514, 11.178], [7.445, 2.747, 12.357], [6.225, 3.287, 11.423], [0.3, 9.75, 12.614], [0.245, 10.005, 6.389], [3.927, 2.692, 23.618], [10.261, 8.158, 17.83], [2.709, 2.42, 19.254], [1.485, 2.691, 23.679], [8.907, 0.94, 19.532], [2.635, 4.441, 23.253], [9.135, 7.94, 21.664], [5.564, 4.781, 15.486], [0.046, 6.19, 22.154], [9.176, 9.696, 23.615], [5.164, 3.112, 19.728], [2.344, 0.471, 17.446], [1.069, 2.848, 17.082], [2.526, 9.729, 19.874], [10.323, 3.936, 15.199], [9.175, 2.695, 23.617], [6.734, 2.693, 23.672], [2.634, 0.94, 23.252], [6.415, 0.943, 21.854], [7.707, 6.584, 19.77], [7.881, 4.442, 23.246], [3.591, 4.324, 19.626], [1.485, 9.689, 23.677], [0.048, 2.692, 22.148], [9.137, 0.949, 21.661], [10.008, 1.861, 16.244], [1.4, 0.817, 19.328], [10.352, 9.835, 20.066], [7.777, 9.645, 19.579], [3.028, 8.129, 17.458], [2.634, 7.939, 23.254], [8.458, 2.999, 16.814], [8.694, 4.81, 19.571], [5.296, 6.193, 22.144], [6.41, 4.443, 21.855], [7.881, 7.942, 23.246], [7.492, 8.035, 17.524], [6.533, 2.646, 18.21], [3.887, 0.943, 21.667], [3.079, 4.298, 17.557], [6.734, 6.193, 23.67], [3.928, 9.695, 23.624], [9.154, 8.066, 19.505], [3.886, 7.947, 21.668], [3.414, 8.07, 19.585], [7.884, 0.943, 23.244], [1.163, 0.942, 21.863], [0.05, 9.69, 22.148], [5.242, 3.191, 16.656], [3.481, 2.169, 17.331], [7.609, 0.932, 17.864], [5.297, 2.692, 22.146], [10.233, 0.783, 17.929], [5.063, 0.963, 17.91], [0.058, 2.258, 20.054], [1.161, 4.443, 21.867], [1.487, 6.19, 23.685], [3.93, 6.193, 23.621], [6.166, 9.346, 15.852], [6.735, 9.693, 23.672], [5.416, 9.327, 12.88], [9.051, 9.113, 15.15], [9.132, 4.448, 21.662], [3.883, 4.446, 21.664], [9.176, 6.192, 23.626], [10.173, 6.235, 20.081], [1.163, 7.937, 21.866], [6.404, 9.842, 17.879], [5.296, 9.693, 22.149], [6.24, 6.555, 18.35], [7.989, 2.776, 19.69], [6.412, 7.944, 21.856], [5.256, 8.529, 18.987], [8.744, 1.434, 14.33], [2.895, 6.232, 17.253], [4.756, 6.171, 16.899], [1.31, 8.594, 15.392], [0.847, 0.953, 14.838], [0.113, 7.562, 16.217], [7.271, 3.79, 14.738], [7.659, 7.783, 15.518], [2.58, 6.218, 19.097], [9.388, 5.184, 17.705], [6.894, 4.665, 18.38], [2.939, 5.248, 15.015], [1.484, 4.144, 15.896], [9.335, 10.138, 13.668], [6.099, 1.421, 14.361], [5.027, 5.189, 13.654], [5.355, 10.273, 14.439], [1.174, 5.966, 16.572], [2.5, 9.53, 16.351], [4.932, 6.052, 19.922], [8.722, 4.764, 16.133], [2.836, 2.578, 15.311]]}, "structure_after_r2SCAN": {"cell_angstrom": [10.5, 10.5, 29.0], "elements": "O O O O O Si Si O O O O O O O Si O O Si O O O Si Si Si Si O O Si O O O Si O Si O O O O O O O Si O O O Si O Si O O Si Si O O Si O Si O O Si Si O O O Si O Si O O Si O Si O O O O Hf Hf O Hf Hf O O O O O O O O Hf O O Hf Hf O Hf O Hf Hf O O O Hf O Hf Hf O Hf O Hf O O O O Hf O Hf Hf O Hf O Hf O Hf O O O O O O O O O O O O O O O Hf Hf Hf O O O O Ti O O O Ti O Ti O O O O Ti Ti O O Ga O Ga O Ti O", "tags": "00010000110000011110000101110100111110010010011010111110110100111001111021121221221111122221212221111121122211212212122211121112221211222121211211111111111111111111111", "positions_angstrom": [[8.595, 2.858, 5.315], [7.49, 2.323, 7.625], [4.572, 2.184, 7.91], [7.187, 7.394, 13.69], [8.938, 7.068, 8.566], [7.246, 3.088, 6.216], [4.482, 1.883, 6.32], [7.182, 4.684, 6.499], [9.545, 6.515, 15.06], [4.522, 0.198, 9.743], [0.291, 10.341, 7.98], [3.583, 8.041, 5.863], [9.866, 8.601, 6.273], [5.073, 6.066, 6.427], [10.054, 2.414, 5.917], [7.397, 5.844, 15.906], [3.019, 5.587, 10.323], [4.677, 1.786, 9.465], [5.118, 2.826, 12.285], [5.875, 2.416, 5.636], [7.478, 7.368, 6.465], [3.532, 6.531, 6.467], [8.811, 2.454, 8.547], [6.831, 8.356, 12.414], [6.568, 6.095, 7.002], [8.912, 4.038, 9.101], [2.022, 10.045, 10.366], [2.639, 1.168, 14.281], [2.935, 6.519, 7.988], [3.486, 2.554, 10.327], [10.207, 0.818, 5.579], [3.209, 9.513, 6.451], [2.863, 1.471, 12.707], [0.847, 9.174, 11.077], [1.372, 7.637, 11.148], [3.727, -0.033, 14.766], [9.022, 1.172, 9.504], [2.65, 5.409, 5.653], [6.499, 6.269, 8.623], [6.124, 2.278, 10.005], [4.184, 0.282, 6.075], [2.167, 3.931, 6.194], [0.656, 5.59, 9.25], [8.343, 9.506, 8.092], [10.048, 2.59, 7.527], [7.005, 6.12, 10.234], [6.335, 4.747, 10.821], [9.527, 10.202, 8.989], [8.604, 5.943, 10.606], [0.786, 3.398, 5.491], [3.719, 5.308, 13.328], [2.886, 7.042, 11.109], [9.989, 9.276, 10.206], [3.803, 8.157, 10.364], [3.547, 2.734, 11.951], [2.064, 4.099, 7.829], [3.387, 9.552, 9.628], [3.298, 6.702, 12.63], [1.741, 9.798, 5.855], [9.528, 5.608, 9.302], [8.673, 8.107, 7.297], [3.147, 9.31, 8.053], [2.911, 4.093, 12.574], [8.136, 9.415, 12.435], [7.624, 2.255, 13.763], [3.262, 2.797, 5.79], [2.335, 5.307, 8.9], [6.596, 7.466, 11.071], [7.647, 2.65, 12.161], [6.375, 3.205, 11.321], [0.456, 9.748, 12.534], [0.245, 10.005, 6.389], [4.272, 2.539, 23.324], [10.62, 8.034, 17.532], [3.031, 2.291, 19.014], [1.83, 2.538, 23.384], [9.241, 0.8, 19.255], [2.98, 4.288, 22.958], [9.48, 7.787, 21.37], [5.838, 4.732, 15.235], [0.391, 6.037, 21.86], [9.52, 9.543, 23.32], [5.472, 3.028, 19.324], [2.687, 0.378, 17.205], [1.283, 2.775, 16.907], [2.855, 9.575, 19.607], [10.631, 3.808, 14.942], [9.52, 2.542, 23.322], [7.078, 2.54, 23.377], [2.978, 0.787, 22.958], [6.759, 0.79, 21.559], [8.072, 6.445, 19.523], [8.226, 4.289, 22.951], [3.894, 4.22, 19.347], [1.83, 9.536, 23.383], [0.393, 2.539, 21.854], [9.482, 0.796, 21.366], [10.277, 1.736, 16.048], [1.749, 0.678, 19.078], [10.691, 9.676, 19.783], [8.121, 9.513, 19.311], [3.35, 8.012, 17.171], [2.979, 7.786, 22.96], [8.724, 2.912, 16.552], [9.052, 4.666, 19.28], [5.641, 6.04, 21.85], [6.755, 4.29, 21.56], [8.226, 7.789, 22.952], [7.85, 7.909, 17.286], [6.919, 2.539, 17.868], [4.232, 0.79, 21.372], [3.356, 4.17, 17.312], [7.079, 6.04, 23.375], [4.272, 9.542, 23.329], [9.511, 7.928, 19.212], [4.23, 7.794, 21.373], [3.757, 7.934, 19.296], [8.229, 0.79, 22.949], [1.508, 0.789, 21.568], [0.394, 9.537, 21.853], [5.556, 3.128, 16.381], [3.863, 2.056, 17.131], [7.994, 0.792, 17.547], [5.642, 2.539, 21.851], [10.58, 0.631, 17.687], [5.446, 0.849, 17.623], [0.388, 2.124, 19.779], [1.506, 4.29, 21.572], [1.832, 6.037, 23.39], [4.275, 6.04, 23.326], [6.467, 9.229, 15.641], [7.08, 9.54, 23.378], [5.547, 9.256, 12.763], [9.314, 9.015, 14.95], [9.477, 4.296, 21.367], [4.228, 4.294, 21.37], [9.52, 6.039, 23.331], [10.533, 6.086, 19.776], [1.507, 7.784, 21.571], [6.757, 9.722, 17.634], [5.641, 9.54, 21.854], [6.595, 6.43, 18.131], [8.315, 2.632, 19.405], [6.757, 7.791, 21.561], [5.601, 8.426, 18.748], [9.007, 1.368, 14.112], [3.223, 6.114, 16.943], [5.096, 6.062, 16.708], [1.626, 8.489, 15.093], [1.129, 0.839, 14.73], [0.431, 7.448, 15.907], [7.56, 3.73, 14.491], [7.955, 7.654, 15.301], [2.914, 6.104, 18.804], [9.721, 5.077, 17.395], [7.269, 4.555, 18.118], [3.396, 5.151, 14.928], [1.774, 3.998, 15.706], [9.445, 10.061, 13.485], [6.393, 1.332, 14.215], [5.318, 5.205, 13.388], [5.612, 10.207, 14.301], [1.483, 5.867, 16.247], [2.769, 9.422, 16.116], [5.269, 5.932, 19.659], [9.036, 4.671, 15.826], [3.105, 2.489, 15.14]]}, "run_times": ["melt and quench of 2 cells with the learned potential PET-MAD, 64 runs (167 atoms): 2,525 to 5,817 s each on 4 vCPUs (AMD EPYC, Intel Xeon).", "r²SCAN relaxation, 128 runs (167 atoms): 104 to 1,191 s each on 16 vCPUs (AMD EPYC, Intel Xeon).", "HSE06 single point, 4 runs (167 atoms): 773 to 1,158 s each on 16 vCPUs (Intel Xeon)."]}